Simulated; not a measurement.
{"formula": "Ni8Pt6Ga", "space_group": "P-1", "property": "relaxed structure and formation energy", "method": {"name": "r²SCAN", "program": "dft", "known_error": "On magnetic metals in our tests, it missed measured formation enthalpies by 0.08 eV per atom and volumes by 2% on average. Its competing phases and elements may have used any of our builds. Put on one zero, their energies agreed within 0.13 meV per atom in nine of ten, but about one magnetic run in fifty ended in another state."}, "notes": ["A learned potential took the relaxation's first steps, and DFT finished it. No distortion of lower symmetry was looked for, except any that an order of spins or orbitals brings, so the crystal may be unstable against one.", "The values with spin–orbit coupling rest on a further run, with no atom moved and the spins started along c. All the others leave it out.", "The hull is built from a list of measured and predicted phases of these elements, in the same method. Most of those were relaxed by a learned potential and then loosely by DFT, which in a few left the potential's cell as it was.", "In our tests the cohesive energies of 22 transition metals missed by 0.4 eV per atom on average, and a compound carries its elements' errors in proportion.", "The states at the Fermi level are averaged over about 0.1 eV.", "A label such as Ni1 counts that element's sites, in the structure's order.", "The formation energy is relative to ferromagnetic fcc Ni, fcc Pt and α-Ga.", "Our list of phases has no other structure of this formula, so none was compared.", "r²SCAN can give a metal moments that are too large, or that the real one lacks, and can choose the wrong order."], "structure": {"cell": {"a": 4.583, "b": 6.904, "c": 6.94, "alpha": 95.56, "beta": 108.3, "gamma": 108.78}, "sites": [["Ni", "2i", 0.0606, 0.4684, 0.3314], ["Ni", "2i", 0.2745, 0.8623, 0.3338], ["Ni", "2i", 0.331, 0.3329, 0.6658], ["Ni", "2i", 0.3927, 0.8004, -0.0008], ["Pt", "2i", 0.1389, 0.9424, 0.6736], ["Pt", "2i", 0.1948, 0.3953, 0.994], ["Pt", "2i", 0.4819, 0.2781, 0.3432], ["Ga", "1a", 0, 0, 0]], "relaxed_in": "r²SCAN", "before_relaxation": {"source": "a calculated one from the Alexandria database", "space_group": "P-1", "cell": {"a": 4.626, "b": 6.966, "c": 6.996, "alpha": 95.25, "beta": 108.43, "gamma": 108.87}, "sites": [["Ni", "2i", 0.0611, 0.4683, 0.3317], ["Ni", "2i", 0.2748, 0.8628, 0.3348], ["Ni", "2i", 0.332, 0.3329, 0.6663], ["Ni", "2i", 0.3943, 0.8008, 0.0005], ["Pt", "2i", 0.1396, 0.9402, 0.673], ["Pt", "2i", 0.1935, 0.3942, 0.9929], ["Pt", "2i", 0.4791, 0.2766, 0.3425], ["Ga", "1a", 0, 0, 0]]}}, "values": {"formation_energy_eV_per_atom": -0.159, "energy_above_hull_meV_per_atom": 45, "cohesive_energy_eV_per_atom": 5.1, "band_gap_eV": 0.0, "states_at_fermi_level_per_eV_per_atom": 0.96, "unenhanced_sommerfeld_coefficient_mJ_per_K2_per_mol_of_atoms": 2.25, "density_g_per_cm3": 14.75, "volume_Å3_per_atom": 12.84, "magnetic_order": "ferromagnetic", "kind_of_order_is_decided_in_this_method": true, "net_moment_μB_per_formula_unit": 7.82, "formation_energy_with_spin_orbit_eV_per_atom": -0.152, "band_gap_with_spin_orbit_eV": 0.0, "states_at_fermi_level_with_spin_orbit_per_eV_per_atom": 1.0, "dimensions_of_bonding": 3, "is_polar": false, "nearest_neighbours_Å": {"Ni–Pt": 2.54, "Ni–Ni": 2.57, "Pt–Ga": 2.57}, "neighbours": {"Ni1 and Ni3": "6 Pt at 2.54 to 2.68 Å and 6 Ni at 2.57 to 2.68 Å [cuboctahedron]", "Ni2": "5 Ni at 2.57 to 2.67 Å, 6 Pt at 2.58 to 2.71 Å and 1 Ga at 2.69 Å [cuboctahedron]", "Ni4": "4 Ni at 2.57 to 2.68 Å, 6 Pt at 2.57 to 2.66 Å and 2 Ga at 2.60 and 2.68 Å [cuboctahedron]", "Pt1, Pt2 and Pt3": "8 Ni at 2.54 to 2.71 Å, 1 Ga at 2.57 to 2.71 Å and 3 Pt at 2.65 to 2.72 Å [cuboctahedron]", "Ga": "6 Pt (2 at 2.57, 2 at 2.59 and 2 at 2.71 Å) and 6 Ni (2 at 2.60, 2 at 2.68 and 2 at 2.69 Å) [cuboctahedron]"}, "lowest_mixture_of_other_formulas": [{"formula": "Ni3Pt", "space_group": "Pm-3m", "share_of_atoms": 0.4, "formation_energy_eV_per_atom": -0.09, "structure_is_from": "the Materials Project"}, {"formula": "NiPt", "space_group": "P4/mmm", "share_of_atoms": 0.333, "formation_energy_eV_per_atom": -0.132, "structure_is_from": "the Materials Project"}, {"formula": "Pt2NiGa", "space_group": "P4/mmm", "share_of_atoms": 0.267, "formation_energy_eV_per_atom": -0.468, "structure_is_from": "OQMD"}], "energy_above_that_mixture_meV_per_atom": 45}, "run_times": {"relaxation_and_ground_state": ["The learned potential PET-OMat, first guess at the structure, which DFT may not use (15 atoms): 8 s on 4 vCPUs (Intel Xeon).", "r²SCAN single point, 56 runs: from 9 s (15 atoms, 270 k-points, light settings) to 3.9 min (30 atoms, 135 k-points, spin-polarised, light settings) on 16 vCPUs, summing to 73 min.", "r²SCAN relaxation, 3 runs (spin-polarised, 5 steps): from 63 s (15 atoms, 224 k-points) to 3.8 min (15 atoms, 539 k-points) on 16 vCPUs, summing to 5.9 min.", "r²SCAN single point with band energies, 2 runs (15 atoms, 528 k-points, bands at 325 k-points, spin-polarised): 76 s to 3.6 min each on 16 vCPUs.", "r²SCAN single point with density of states (15 atoms, 108 k-points, 864-point k-mesh for the density of states, spin-polarised): 30 s on 16 vCPUs (AMD EPYC).", "r²SCAN+SOC single point with density of states (15 atoms, 108 k-points, 864-point k-mesh for the density of states): 2.8 min on 16 vCPUs (AMD EPYC).", "Together these used 23 vCPU-hours."]}}